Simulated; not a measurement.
{"formula": "La3ZnO6", "space_group": "Cmc2_1", "property": "plasma frequency and Fermi velocity", "method": {"name": "r²SCAN", "program": "The DFT code and BoltzTraP2 26.3.1", "known_error": "In our tests on 28 metals, its plasma frequencies missed the measured ones by 13% in the median and were mostly too high, most of all in the magnets Fe and FeSn, at 1.7 and 2.6 times the measured."}, "notes": ["BoltzTraP2 interpolated the bands from 301 irreducible k-points. The sums over the Fermi surface are at 300 K, without spin–orbit coupling. The plasma frequency is Drude's, unscreened. All electrons are taken to have one mean free path λ, which isn't calculated. Correlations that make electrons heavier are left out.", "These are the figures of the magnetic order that is given, and can change much with that order.", "The remaining notes are on the crystal's structure and ground state.", "Without a U, r²SCAN can turn an insulating oxide or halide with moments into a metal.", "r²SCAN can give a metal moments that are too large, or that the real one lacks, and can choose the wrong order."], "caution": "Some of these results are doubtful; see the notes after them.", "structure": {"cell": {"a": 9.515, "b": 11.753, "c": 5.7}, "sites": [["La", "4a", 0, 0.106, 0], ["La", "8b", 0.1978, 0.389, 0.0403], ["Zn", "4a", 0, 0.3054, 0.5737], ["O", "4a", 0, 0.2892, 0.2422], ["O", "4a", 0, 0.4629, 0.7069], ["O", "8b", 0.1551, 0.2393, 0.7533], ["O", "8b", 0.1574, 0.0118, 0.2729]], "relaxed_in": "r²SCAN", "starting_structure": "a calculated one from the Alexandria database"}, "values": {"plasma_frequency_eV": 0.33, "rms_fermi_velocity_1e5_m_per_s": 0.68, "resistivity_times_mean_free_path_1e-16_ohm_m2": 360, "lowest_plasma_frequency_eV": 0.2, "highest_plasma_frequency_eV": 0.44, "resistivity_times_mean_free_path_along_best_axis_1e-16_ohm_m2": 213, "resistivity_times_mean_free_path_along_worst_axis_1e-16_ohm_m2": 729, "spin_polarisation_of_current_percent": -99}, "ground_state": {"method": "r²SCAN", "program": "dft", "energy_above_hull_meV_per_atom": 89, "magnetic_order": "ferromagnetic"}, "notes_on_the_results": {"notes": ["The plasma frequency is 0.44 eV along c, 0.30 along b and 0.20 along a, with a root mean square of 0.33.", "The resistivity times λ is 213 × 10⁻¹⁶ Ω m² along c, 441 along b and 729 along a, with a harmonic mean of 360.", "The mean plasma frequency is 0.02 eV for the majority spin and 0.32 eV for the minority spin, which add in squares. In these sums the two spins have 0.00 and 0.14 states per eV and atom. With one relaxation time, the current's spin polarisation is 99%, in favour of the minority spin.", "A plasma frequency under 0.2 eV may be mostly the k-mesh's noise.", "In this method it has few carriers, whose number rests on a slight overlap of the bands, so these figures are only rough."]}, "run_times": {"this_property": ["r²SCAN single point with band energies, 5 runs (20 atoms, 360 k-points, spin-polarised): from 67 s (bands at 48 k-points) to 2.4 min (bands at 320 k-points) on 16 vCPUs (AMD EPYC), summing to 9.6 min.", "BoltzTraP2, band interpolation and Boltzmann transport, 3 runs (20 atoms, 16 bands): from 4 s (48 irreducible k-points) to 5 s (301 irreducible k-points) on 4 vCPUs (Intel Xeon), summing to 13 s.", "Together these used 2.6 vCPU-hours."]}}